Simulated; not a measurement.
{"material": "amorphous SiO₂/largely crystalline HfO₂ with an oxide layer of 75% Ta and 25% Sn", "family": "dipole layers between amorphous silica and largely crystalline hafnia", "design": {"dopant": "Ta", "codopant": "Sn", "share": 25}, "added_cations_1e14_per_cm2": {"Sn": 1.81, "Ta": 5.44}, "method": "Learned potentials made this structure. NEP89 quenched the two films, and PET-MAD relaxed them, and then, with every mass set to 25 u, melted the middle of the stack at 5000 K, held it at 3200 K for 4.5 ps, cooled it to 1400 K in 9 ps and then to 100 K, and relaxed it. r²SCAN at 500 eV (PAW, Γ point, dipole correction) then relaxed it for up to 12 steps, towards 0.12 eV/Å. Atoms tagged 0 stayed where the potentials put them, and those tagged 2 moved as one body. The undoped stacks' and crystalline oxides' values were calculated beforehand in the DFT code, with the same PAW files. A threshold shift is the vacuum step of a blank, which is the same stack with a layer of HfO₂, less this stack's.", "check_against_measurements": "This method missed its check: for six elements, differences between mean shifts were 0.32 V off, where 0.25 was allowed and predicting no change gives 0.44. That supports a large change's direction, and not its size. The other quantities are unchecked. No measured shift was compared for Sn.", "limits": "There is no silicon channel, gate metal or fixed charge, and the layer was put at the interface by hand. The potentials have no explicit long-range electrostatics. PET-MAD's energies favour large dipoles more than r²SCAN's do, so it probably exaggerates differences between layers. The slab's free faces can set its gap. The melt's height is fixed by an assumed volume for each oxide, which the added thickness mostly repeats.", "note": "This is one small glass. Its step scatters from glass to glass by 0.6 to 1.2 V, depending on the layer, so only the mean of many is a prediction. A state's shares are as the DFT code divides it among the atoms, and another division would give other shares.", "zero_of_the_shifts": "The blank only adds HfO₂ to HfO₂, which should shift nothing, yet its vacuum step lies 0.26 ± 0.05 V from that of the stack with no layer, for an unknown cause. So the zero of these shifts is unsure by about that much, and those from the blank were mostly more negative than the measured ones. This layer's mean shift is negative from the blank and positive from the stack with no layer, so the calculation doesn't show which way it moves a threshold.", "threshold_shift_of_all_cells_V": {"mean": -0.155, "standard_error": 0.073, "cells": 118, "mean_from_the_stack_with_no_layer": 0.145}, "r2SCAN": {"vacuum_step_hafnia_less_silica_eV": -0.952, "slab_gap_eV": 2.333, "highest_filled_state_shares": {"O": 0.95, "Si": 0.0, "Hf": 0.04, "Ta": 0.0, "Sn": 0.0}, "lowest_empty_state_shares": {"O": 0.52, "Si": 0.02, "Hf": 0.03, "Ta": 0.02, "Sn": 0.42}, "threshold_shift_V": -0.903, "largest_force_left_eV_per_angstrom": 0.088, "dopants": {"Sn": {"effective_coordination_number": 3.97, "oxygen_bond_angstrom": 1.981, "share_of_its_oxygens_on_Si": 0.14, "share_of_its_oxygens_on_Hf": 0.57}, "Ta": {"effective_coordination_number": 5.09, "oxygen_bond_angstrom": 1.944, "share_of_its_oxygens_on_Si": 0.2, "share_of_its_oxygens_on_Hf": 0.77}}, "Si_O_Si_bridges": 44, "oxygens_on_one_Si": 8, "O_O_bonds": 0}, "structure_from_the_learned_potentials": {"cell_angstrom": [10.5, 10.5, 30.0], "elements": "O O O O O O O O O O Si O O Si O Si O Si Si Si O O Si O Si Si O O O O O O O O O Si Si Si Si O O O O Si Si Si Si O O O O O O Si O Si Si Si O Si Si O O O Si O O O O O O O Hf O O Hf O O O Hf Hf O Hf O Hf Hf Hf Hf O Hf O O Hf O O O Hf Hf Hf O O O O O O O O O O O O Hf Hf O Hf Hf O O O Hf O O Hf O O O O O Hf O O O O O O Hf O O Hf O O O O Hf O O O O Ta Sn O Ta O Ta O Ta Ta O O O O O Ta O O O O O Sn O O", "tags": "000000101001100110010111001110000001011111110011010100101011101010111111111211222211112211212122112222211112221211221211111121212122122122112222111111111111111111111111111", "positions_angstrom": [[5.554, 1.892, 6.393], [6.562, 4.452, 5.885], [10.26, 9.547, 7.83], [0.335, 1.472, 8.949], [4.855, 10.169, 7.758], [3.696, 0.195, 5.417], [9.81, 3.138, 11.636], [0.95, 10.071, 5.504], [2.238, 7.166, 12.766], [6.982, 8.707, 7.858], [5.445, 3.518, 6.687], [3.78, 6.908, 16.007], [4.619, 2.814, 11.43], [2.313, 3.588, 6.321], [0.058, 5.784, 8.096], [3.496, 6.818, 9.532], [3.499, 4.968, 13.308], [0.138, 5.9, 6.482], [1.889, 1.726, 8.553], [6.267, 7.562, 13.903], [4.656, 7.613, 8.663], [1.9, 7.365, 9.62], [3.672, 6.451, 12.632], [7.888, 3.688, 9.868], [2.177, 0.62, 5.877], [10.296, 10.442, 9.159], [8.559, 5.341, 11.849], [3.259, 2.027, 14.609], [9.256, 0.106, 15.528], [8.821, 9.131, 5.8], [3.919, 3.954, 6.229], [5.776, 3.847, 8.277], [0.394, 7.495, 6.132], [2.238, 0.575, 7.485], [6.264, 9.827, 5.617], [5.991, 2.151, 12.047], [7.304, 8.705, 6.245], [3.153, 2.108, 11.354], [1.326, 5.864, 9.151], [8.304, 9.821, 11.725], [8.629, 0.218, 9.364], [6.611, 5.883, 10.232], [6.756, 8.894, 14.727], [0.65, 4.057, 11.699], [7.601, 5.665, 6.327], [6.919, 4.729, 9.081], [7.464, 10.426, 10.46], [6.685, 1.254, 10.91], [7.612, 5.646, 7.95], [2.91, 5.483, 8.727], [9.173, 5.46, 5.881], [9.534, 6.403, 14.782], [2.057, 3.175, 7.868], [10.387, 9.056, 6.288], [3.202, 0.798, 12.296], [5.102, 0.3, 6.273], [7.699, 6.581, 11.252], [5.566, 8.991, 8.623], [0.836, 4.912, 10.357], [3.998, 0.855, 13.725], [8.334, 3.791, 11.437], [7.103, 7.134, 5.79], [4.029, 6.48, 11.03], [1.957, 2.213, 5.454], [9.522, 8.785, 11.385], [1.336, 4.87, 5.971], [6.169, 9.468, 10.052], [8.771, 7.584, 10.536], [1.965, 3.077, 11.974], [0.162, 9.576, 10.483], [2.82, 1.664, 9.852], [7.148, 3.234, 12.397], [3.008, 1.906, 16.75], [2.902, 9.081, 19.236], [8.351, 7.972, 16.966], [1.265, 7.254, 23.051], [7.262, 9.961, 18.23], [2.816, 4.297, 18.705], [8.265, 5.889, 24.527], [10.016, 4.589, 24.156], [4.768, 2.005, 23.054], [4.768, 5.886, 24.523], [8.281, 3.414, 18.547], [8.272, 1.662, 21.058], [1.154, 3.008, 19.28], [8.311, 8.286, 19.184], [6.514, 9.838, 24.153], [6.518, 4.593, 24.154], [8.2, 4.513, 20.412], [3.177, 8.865, 15.874], [6.514, 8.366, 22.761], [1.259, 4.49, 20.764], [1.264, 2.004, 23.055], [1.394, 7.062, 20.736], [1.264, 8.694, 24.576], [8.263, 0.636, 24.53], [2.634, 5.823, 17.027], [9.928, 0.472, 20.455], [10.013, 9.84, 24.154], [3.016, 3.115, 22.769], [10.016, 3.116, 22.768], [8.262, 8.695, 24.573], [4.769, 3.446, 24.58], [4.694, 4.384, 20.663], [1.257, 1.735, 20.908], [1.469, 5.656, 15.214], [3.676, 6.615, 18.751], [4.762, 0.636, 24.526], [10.016, 8.365, 22.764], [3.015, 8.367, 22.764], [1.08, 2.337, 17.252], [8.265, 7.254, 23.048], [3.051, 5.553, 20.448], [8.211, 9.684, 20.62], [4.764, 7.254, 23.049], [3.016, 4.589, 24.156], [4.781, 8.923, 17.32], [1.266, 5.885, 24.524], [0.592, 2.797, 14.618], [6.456, 5.696, 20.424], [5.014, 9.742, 20.241], [1.565, 7.524, 17.592], [9.958, 5.539, 20.449], [6.483, 7.276, 19.009], [8.266, 3.446, 24.58], [8.193, 6.991, 20.906], [10.013, 5.837, 22.568], [4.729, 7.385, 13.448], [8.266, 2.003, 23.055], [1.366, 8.375, 15.002], [1.265, 3.443, 24.583], [3.008, 0.588, 22.569], [4.74, 6.992, 20.938], [3.015, 5.838, 22.569], [10.011, 0.587, 22.57], [3.004, 0.287, 20.453], [4.765, 8.694, 24.577], [6.512, 0.588, 22.569], [6.664, 0.529, 20.451], [10.069, 9.522, 18.827], [1.262, 0.635, 24.528], [6.517, 5.838, 22.566], [6.518, 3.116, 22.766], [3.014, 9.841, 24.154], [4.797, 1.718, 20.843], [4.015, 9.945, 14.457], [6.232, 4.407, 18.77], [6.636, 6.317, 14.932], [0.723, 7.079, 13.906], [10.068, 1.856, 16.034], [4.786, 2.512, 17.376], [8.182, 6.362, 15.995], [9.819, 1.91, 19.091], [4.73, 8.229, 19.006], [9.951, 7.058, 19.114], [4.955, 2.986, 19.181], [2.101, 3.998, 14.32], [8.418, 2.518, 16.758], [7.065, 7.372, 12.505], [10.168, 8.137, 12.698], [3.007, 1.714, 19.005], [2.892, 3.966, 16.051], [1.043, 8.325, 19.24], [0.748, 4.982, 13.016], [2.527, 0.019, 16.716], [6.652, 2.037, 19.121], [1.171, 9.779, 20.686], [5.536, 1.328, 13.37], [7.657, 9.773, 16.294], [10.185, 4.353, 18.778], [8.244, 5.07, 17.232]]}, "structure_after_r2SCAN": {"cell_angstrom": [10.5, 10.5, 30.0], "elements": "O O O O O O O O O O Si O O Si O Si O Si Si Si O O Si O Si Si O O O O O O O O O Si Si Si Si O O O O Si Si Si Si O O O O O O Si O Si Si Si O Si Si O O O Si O O O O O O O Hf O O Hf O O O Hf Hf O Hf O Hf Hf Hf Hf O Hf O O Hf O O O Hf Hf Hf O O O O O O O O O O O O Hf Hf O Hf Hf O O O Hf O O Hf O O O O O Hf O O O O O O Hf O O Hf O O O O Hf O O O O Ta Sn O Ta O Ta O Ta Ta O O O O O Ta O O O O O Sn O O", "tags": "000000101001100110010111001110000001011111110011010100101011101010111111111211222211112211212122112222211112221211221211111121212122122122112222111111111111111111111111111", "positions_angstrom": [[5.554, 1.892, 6.393], [6.562, 4.452, 5.885], [10.26, 9.547, 7.83], [0.335, 1.472, 8.949], [4.855, 10.169, 7.758], [3.696, 0.195, 5.417], [9.852, 3.12, 11.584], [0.95, 10.071, 5.504], [2.296, 7.159, 12.727], [6.982, 8.707, 7.858], [5.445, 3.518, 6.687], [3.842, 6.917, 15.923], [4.667, 2.815, 11.4], [2.313, 3.588, 6.321], [0.058, 5.784, 8.096], [3.496, 6.808, 9.508], [3.562, 4.95, 13.253], [0.138, 5.9, 6.482], [1.889, 1.726, 8.553], [6.32, 7.556, 13.847], [4.656, 7.613, 8.663], [1.902, 7.35, 9.626], [3.723, 6.433, 12.586], [7.904, 3.682, 9.84], [2.177, 0.62, 5.877], [10.296, 10.442, 9.159], [8.628, 5.34, 11.783], [3.314, 2.03, 14.554], [9.32, 0.103, 15.494], [8.821, 9.131, 5.8], [3.919, 3.954, 6.229], [5.776, 3.847, 8.277], [0.394, 7.495, 6.132], [2.238, 0.575, 7.485], [6.264, 9.827, 5.617], [6.04, 2.163, 12.033], [7.304, 8.705, 6.245], [3.208, 2.094, 11.325], [1.34, 5.858, 9.128], [8.322, 9.802, 11.707], [8.632, 0.211, 9.353], [6.63, 5.876, 10.232], [6.802, 8.901, 14.656], [0.699, 4.03, 11.662], [7.601, 5.665, 6.327], [6.919, 4.729, 9.081], [7.475, 10.415, 10.453], [6.724, 1.257, 10.902], [7.612, 5.646, 7.95], [2.916, 5.496, 8.668], [9.173, 5.46, 5.881], [9.6, 6.417, 14.743], [2.057, 3.175, 7.868], [10.387, 9.056, 6.288], [3.279, 0.779, 12.253], [5.102, 0.3, 6.273], [7.751, 6.578, 11.209], [5.566, 8.991, 8.623], [0.891, 4.868, 10.314], [4.059, 0.848, 13.689], [8.382, 3.788, 11.398], [7.103, 7.134, 5.79], [4.049, 6.429, 10.981], [1.957, 2.213, 5.454], [9.542, 8.776, 11.348], [1.336, 4.87, 5.971], [6.171, 9.471, 10.05], [8.803, 7.587, 10.473], [2.013, 3.054, 11.941], [0.184, 9.586, 10.474], [2.846, 1.654, 9.83], [7.202, 3.245, 12.376], [3.071, 1.933, 16.692], [2.982, 9.113, 19.19], [8.396, 7.99, 16.897], [1.334, 7.276, 22.972], [7.333, 9.989, 18.158], [2.871, 4.332, 18.632], [8.333, 5.911, 24.447], [10.084, 4.611, 24.076], [4.836, 2.027, 22.975], [4.836, 5.908, 24.444], [8.352, 3.437, 18.478], [8.338, 1.693, 20.97], [1.218, 3.039, 19.22], [8.388, 8.308, 19.102], [6.582, 9.86, 24.074], [6.586, 4.615, 24.074], [8.269, 4.547, 20.332], [3.209, 8.877, 15.856], [6.582, 8.388, 22.682], [1.33, 4.517, 20.697], [1.333, 2.026, 22.976], [1.464, 7.091, 20.649], [1.332, 8.716, 24.497], [8.331, 0.658, 24.451], [2.704, 5.851, 16.956], [9.995, 0.492, 20.378], [10.081, 9.862, 24.075], [3.084, 3.137, 22.69], [10.084, 3.138, 22.688], [8.33, 8.717, 24.494], [4.837, 3.468, 24.501], [4.757, 4.411, 20.584], [1.334, 1.752, 20.831], [1.539, 5.676, 15.143], [3.74, 6.645, 18.675], [4.83, 0.658, 24.446], [10.084, 8.387, 22.684], [3.083, 8.389, 22.684], [1.137, 2.352, 17.189], [8.333, 7.276, 22.969], [3.12, 5.581, 20.373], [8.281, 9.708, 20.535], [4.832, 7.276, 22.97], [3.085, 4.611, 24.077], [4.856, 8.937, 17.254], [1.334, 5.907, 24.445], [0.648, 2.801, 14.56], [6.534, 5.722, 20.35], [5.093, 9.778, 20.168], [1.676, 7.615, 17.483], [10.032, 5.575, 20.369], [6.553, 7.309, 18.949], [8.334, 3.468, 24.501], [8.276, 7.015, 20.818], [10.081, 5.859, 22.489], [4.794, 7.377, 13.361], [8.334, 2.025, 22.976], [1.405, 8.421, 14.928], [1.333, 3.465, 24.504], [3.076, 0.61, 22.49], [4.802, 7.022, 20.858], [3.084, 5.86, 22.49], [10.079, 0.609, 22.491], [3.073, 0.322, 20.379], [4.833, 8.716, 24.498], [6.581, 0.61, 22.49], [6.742, 0.556, 20.378], [10.141, 9.553, 18.745], [1.33, 0.657, 24.449], [6.585, 5.86, 22.487], [6.586, 3.138, 22.687], [3.082, 9.863, 24.075], [4.864, 1.751, 20.756], [4.066, 9.94, 14.423], [6.306, 4.442, 18.703], [6.678, 6.313, 14.869], [0.779, 7.1, 13.861], [10.134, 1.854, 15.973], [4.851, 2.544, 17.304], [8.227, 6.373, 15.929], [9.897, 1.939, 19.028], [4.801, 8.256, 18.947], [10.039, 7.087, 19.018], [5.039, 3.014, 19.11], [2.148, 4.006, 14.266], [8.493, 2.537, 16.691], [7.143, 7.368, 12.466], [10.197, 8.117, 12.645], [3.068, 1.745, 18.931], [2.935, 3.984, 15.995], [1.118, 8.364, 19.159], [0.79, 4.971, 12.966], [2.584, 0.047, 16.67], [6.726, 2.062, 19.04], [1.237, 9.803, 20.605], [5.593, 1.344, 13.357], [7.691, 9.786, 16.223], [10.25, 4.383, 18.714], [8.307, 5.09, 17.168]]}, "run_times": ["melt and quench of 2 cells with the learned potential PET-MAD, 64 runs (171 atoms): 2,475 to 5,397 s each on 4 vCPUs (AMD EPYC, Intel Xeon).", "r²SCAN relaxation, 128 runs (171 atoms): 139 to 2,448 s each on 16 vCPUs (AMD EPYC, Intel Xeon).", "HSE06 single point, 4 runs (171 atoms): 484 to 1,053 s each on 16 vCPUs (AMD EPYC, Intel Xeon)."]}